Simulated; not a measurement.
{"film": "amorphous In–Ga–Zn oxide (In:Ga:Zn = 10:1:1)", "defect": "an oxygen vacancy", "method": "Plane-wave PAW DFT in VASP 6.6.1, with the potentials In_d, Ga_d_GW, Zn, O and H, at 450 eV, in a periodic amorphous cell of about 72 metal atoms, made self-consistent at the one k-point (¼, ¼, ¼). Each run begins with a rough one in PBEsol, which in a charged cell gives a BRMIX warning, as it starts from neutral atoms. Every run is a single point at a structure that r²SCAN relaxed in our DFT code, in a cell that a learned potential had quenched. A defect's structure is a minimum from a search about one site. It needn't be the lowest there, nor its charge the stable one. The cell has one defect for about 100 O, and a uniform background cancels any charge. Its O are matched to the perfect film's by the least movement, which also names any vacant site, and a distance from the defect is from the nearest of that site and its H. r²SCAN and LAK are meta-GGAs, and HSE06 is a screened hybrid. A hyperfine coupling, as ESR or ENDOR sees it, is between the cell's one unpaired electron and a nucleus, with the atoms at rest, scalar relativity and no spin–orbit coupling. It has an isotropic (Fermi contact) part and a dipolar one, and its principal values include both. The core's polarisation is included for O, and left out for the metals. The nuclear g-factors are 5.586 for ¹H, −0.758 for ¹⁷O, 1.231 for ¹¹⁵In, 1.344 for ⁶⁹Ga and 0.350 for ⁶⁷Zn, from PySCF's table. An atom's spin is that within its own sphere, so the atoms' spins add up to less than one, and H's small sphere holds only about 37% of a neutral H atom's. The spread is the share of the atoms over which the spin lies, by the participation ratio of their spins' sizes. The pattern's standard deviation is that in field of all the ESR lines together, resolved splittings included, from the couplings of all the cell's In, Ga and H, taken as those isotopes, over all directions, at a g of 2 and in a much greater field. It isn't one line's width, and where one nucleus gives most of it, ESR may see separate lines. In, Ga and Zn count as bonded to O within 2.65, 2.35 and 2.5 Å, and to H within 2.45, 2.2 and 2.25, and H to O within 1.3.", "film's_making": "The film is modelled by 7 cubic, periodic and stoichiometric cells of 177 atoms, with no surface and no hydrogen of their own. A learned potential cooled each from a melt, at 30 K/ps from 1,900 to 700 K, at no pressure. Most compositions were cooled more slowly, but those like this one then tend to crystallise. 1 more of this film's cells was dropped for beginning to crystallise. r²SCAN relaxed the cells to zero pressure, though a cube keeps a shear stress of about 1 GPa, and aged them: it put a vacancy (neutral, and +2) or a proton at each O, or a hydride beside each metal atom, relaxed, undid that and relaxed again, and kept any form that was over 0.04 eV lower with no O–O or metal–metal bond. A wider search can still find lower ones. A sputtered or ALD film isn't made so, and its structure may differ.", "known_errors": "Such a form is almost never the stable one, and many sites have none. Of about 2,100, 99% lay over the mean of the two neighbouring charges in HSE06, and a neutral H atom by 1.7 to 3.2 eV. In eight small radicals in r²SCAN, each element's largest principal values were on average within 3% of those of PySCF with all electrons. In another, whose spin lies in a p orbital of O, r²SCAN's isotropic part there was 50% too large, and HSE06's 4%. At a Zn with spin in its d shell, the core's term that is left out can exceed the isotropic coupling. In six defects' cells in r²SCAN, four k-points moved the largest isotropic coupling by at most 3%, though in three the gap closed, so a larger cell, which wasn't tried, might not hold the electron so. LAK's and HSE06's values are at r²SCAN's structure, and would differ at their own. No second code has repeated a film.", "lab_check": "Against the largest principal values at ten nuclei, of interstitial Zn in ZnSe, H in CaF₂, muonium in MgO and the radicals ZnH, GaO and InO, HSE06's median miss was 5%, with eight within 30%, which passes our bars of 15% and three quarters. r²SCAN's was 5%, and LAK's 6%. But the only Ga and In among them, in GaO and InO, were 46 and 68% too small in HSE06, 30 and 44% in r²SCAN, and 10 and 12% in LAK. We found no measured coupling of a vacancy, or in a film.", "series": "Hyperfine couplings: oxygen vacancies in amorphous In–Ga–Zn oxide (In:Ga:Zn = 10:1:1)", "cell": {"name": "cell 7, site 128", "atoms_with_no_defect": "In60 Ga6 Zn6 O105", "side_Å": 13.43, "film's_density_g/cm³": 6.57}, "charge": "+1", "metals_about_the_vacant_site_in_the_perfect_film": "In2Ga", "atoms_within_4_Å_of_the_defect_or_described_below,_by_their_numbers_in_this_cell,_xyz_in_Å": "the vacant site: 0.00 0.00 0.00; Ga 65: 1.29 1.32 -0.78; In 10: -0.80 0.84 2.03; In 18: -0.49 -2.47 -0.88; O 139: 0.21 2.33 -1.90; O 72: 1.46 -2.33 -1.29; O 85: -0.94 2.81 0.97; O 167: -1.42 -2.63 0.92; O 88: 1.91 2.55 0.38; O 75: 2.19 0.66 -2.33; O 94: -2.85 0.75 1.55; O 142: -1.96 -1.70 -2.11; O 165: -1.09 -0.91 3.06; O 133: 0.91 1.72 2.98; O 103: -2.91 1.04 -1.85; Zn 71: -1.47 1.72 -2.86; Ga 61: -3.40 -0.69 -1.59; In 28: -2.84 -1.57 2.05; In 46: 1.88 -1.51 -3.14; In 51: 1.47 2.11 -3.76; In 12: 3.83 3.32 0.80", "electrons": "one more than O²⁻, OH⁻, H⁻ and H₂ need", "spin's_spread": {"r²SCAN": 0.037, "LAK": 0.041, "HSE06": 0.033}, "atom_with_the_most_spin_in_its_sphere": {"r²SCAN": "Ga 65", "LAK": "Ga 65", "HSE06": "Ga 65"}, "nuclei,_which_are_any_H_and_the_atoms_with_the_most_spin_or_contact_density": [{"nucleus": "⁶⁹Ga of atom 65", "neighbours": "O at 1.81, 1.85 and 1.91 Å; nearest metal In at 3.09 Å", "from_the_defect_Å": 2.0, "in_the_perfect_film": "O at 1.82, 1.84, 1.87 and 1.91 Å; nearest metal In at 3.11 Å", "moved_from_there_Å": 0.21, "spin_in_s,_p_and_d": {"r²SCAN": "0.091 0.097 0.007", "LAK": "0.091 0.092 0.006", "HSE06": "0.093 0.098 0.009"}, "isotropic_coupling_MHz": {"r²SCAN": 1755, "LAK": 1780, "HSE06": 1776}, "principal_values_MHz": {"r²SCAN": [1692, 1695, 1878], "LAK": [1714, 1716, 1908], "HSE06": [1712, 1715, 1903]}}, {"nucleus": "¹⁷O of atom 88", "neighbours_(and_how_many_O_each_metal_has)": "Ga at 1.81 Å (3 O), In at 2.11 Å (6 O), In at 2.15 Å (6 O)", "from_the_defect_Å": 3.21, "in_the_perfect_film": "Ga at 1.82 Å (4 O), In at 2.12 Å (6 O), In at 2.14 Å (6 O)", "moved_from_there_Å": 0.23, "spin_in_s,_p_and_d": {"r²SCAN": "0.006 0.062 0.000", "LAK": "0.007 0.066 0.000", "HSE06": "0.007 0.059 0.000"}, "isotropic_coupling_MHz": {"r²SCAN": -55.7, "LAK": -57.6, "HSE06": -56.5}, "principal_values_MHz": {"r²SCAN": [-43.1, -43.3, -80.6], "LAK": [-44.9, -45.4, -82.4], "HSE06": [-44.2, -44.4, -81.0]}}, {"nucleus": "¹¹⁵In of atom 10", "neighbours": "O at 2.06, 2.10, 2.15, 2.23 and 2.33 Å; nearest metal In at 2.96 Å", "from_the_defect_Å": 2.34, "in_the_perfect_film": "O at 2.06, 2.13, 2.17, 2.24, 2.26 and 2.49 Å; nearest metal In at 3.08 Å", "moved_from_there_Å": 0.25, "spin_in_s,_p_and_d": {"r²SCAN": "0.015 0.019 0.006", "LAK": "0.013 0.018 0.007", "HSE06": "0.017 0.019 0.006"}, "isotropic_coupling_MHz": {"r²SCAN": 441, "LAK": 360, "HSE06": 461}, "principal_values_MHz": {"r²SCAN": [417, 418, 488], "LAK": [334, 336, 410], "HSE06": [436, 437, 512]}}, {"nucleus": "¹⁷O of atom 75", "neighbours_(and_how_many_O_each_metal_has)": "Ga at 1.91 Å (3 O), Zn at 2.00 Å (5 O), In at 2.17 Å (5 O), In at 2.33 Å (5 O)", "from_the_defect_Å": 3.26, "in_the_perfect_film": "Ga at 1.91 Å (4 O), Zn at 2.00 Å (4 O), In at 2.16 Å (5 O), In at 2.32 Å (5 O)", "moved_from_there_Å": 0.16, "spin_in_s,_p_and_d": {"r²SCAN": "0.005 0.027 0.000", "LAK": "0.005 0.031 0.000", "HSE06": "0.005 0.026 0.000"}, "isotropic_coupling_MHz": {"r²SCAN": -47.3, "LAK": -46.9, "HSE06": -48.7}, "principal_values_MHz": {"r²SCAN": [-41.4, -41.6, -58.9], "LAK": [-40.8, -41.1, -58.7], "HSE06": [-42.7, -43.0, -60.2]}}, {"nucleus": "¹¹⁵In of atom 51", "neighbours": "O at 2.05, 2.15, 2.17, 2.17 and 2.25 Å; nearest metal Ga at 3.09 Å", "from_the_defect_Å": 4.56, "in_the_perfect_film": "O at 2.05, 2.14, 2.16, 2.18 and 2.26 Å; nearest metal Zn at 3.03 Å", "moved_from_there_Å": 0.01, "spin_in_s,_p_and_d": {"r²SCAN": "0.006 0.002 0.000", "LAK": "0.006 0.002 0.000", "HSE06": "0.006 0.002 0.000"}, "isotropic_coupling_MHz": {"r²SCAN": 190, "LAK": 153, "HSE06": 178}, "principal_values_MHz": {"r²SCAN": [188, 188, 194], "LAK": [151, 152, 157], "HSE06": [176, 176, 182]}}, {"nucleus": "¹¹⁵In of atom 12", "neighbours": "O at 2.11, 2.11, 2.11, 2.23, 2.26 and 2.30 Å; nearest metal Ga at 3.02 Å", "from_the_defect_Å": 5.13, "in_the_perfect_film": "O at 2.08, 2.10, 2.12, 2.20, 2.27 and 2.46 Å; nearest metal Ga at 3.07 Å", "moved_from_there_Å": 0.13, "spin_in_s,_p_and_d": {"r²SCAN": "0.002 0.002 0.001", "LAK": "0.002 0.002 0.001", "HSE06": "0.002 0.002 0.001"}, "isotropic_coupling_MHz": {"r²SCAN": 61.4, "LAK": 51.3, "HSE06": 59.5}, "principal_values_MHz": {"r²SCAN": [58.3, 58.7, 67.2], "LAK": [48.2, 48.5, 57.2], "HSE06": [56.4, 56.6, 65.5]}}], "ESR_pattern's_standard_deviation_mT": {"whole": {"r²SCAN": 86.4, "LAK": 82.2, "HSE06": 87.9}, "without_the_nucleus_that_adds_most": {"r²SCAN": 50.3, "LAK": 41.1, "HSE06": 51.7}}, "run_times": ["r²SCAN single point with spin, and hyperfine couplings, in VASP (176 atoms): 2,269 s on 16 vCPUs (Intel Xeon).", "LAK single point with spin, and hyperfine couplings, in VASP (176 atoms): 3,427 s on 16 vCPUs (AMD EPYC).", "HSE06 single point with spin, and hyperfine couplings, in VASP (176 atoms): 3,621 s on 32 vCPUs (AMD EPYC)."]}